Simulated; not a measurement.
{"film": "TiSi2", "face": "C54-TiSi₂(131)", "precursor": "TiCpCl3", "co_reactants": ["Si2Cl6", "H2"], "abbreviations": {"CpH": "cyclopentadiene, C5H6", "Cp": "cyclopentadienyl, C5H5"}, "about": "A calculated cycle of thermal atomic layer deposition (ALD), in growth on one face of the film itself, so it says nothing of nucleation on another material. Its values are calculated, and use a measurement only where they say so. The precursor and the process may never have been tried, and volatility wasn't calculated. * marks an adsorbed species, (g) a gas and (s) a solid. Formulas show which atoms are joined, and no multiple bonds.", "caveat": "In rev-vdW-DF2's tests of this slab with Cl, CO and an adatom, a finer k-mesh than the energies' moved an energy of adsorption by up to 0.01 eV (0.8%), a wider cell (where the site was the same) by 0.008 eV (0.5%), and more held layers by 0.01 eV (0.7%), where the percentages are of those energies' mean size. By rev-vdW-DF2's static energies this ending would take up more Si even at the film's Si-poor limit, so a lone fragment here binds to a face that would probably be partly covered. The film is taken to be this form of the crystal, though it may grow in another, or be amorphous.", "series": ["Thermal ALD on C54-TiSi₂(131) with Si2Cl6 and then H2, in which the metal's precursor changes", "Thermal ALD on C54-TiSi₂(131) from TiCpCl3, in which the co-reactant changes", "Thermal ALD from TiCpCl3 and Si2Cl6 and then H2, in which the film or its face changes"], "conditions": "TiCpCl3 at 10 Pa for 2 s, then Si2Cl6 at 100 Pa for 10 s, then H2 at 100 Pa for 10 s, each followed by 5 s in vacuum.", "method": {"slab": "The slab was cut from the crystal at rev-vdW-DF2's lattice (a = 4.805, b = 8.267, c = 8.541 Å), and is 7.5 Å thick, with its lowest 50% of atoms held and Si and Ti outermost. In rev-vdW-DF2 its surface energy is 10% above that of the lowest face that was tried, (111), at chemical potentials midway between those of the film's equilibria with its two neighbouring solids.", "dft": "Plane-wave PAW DFT in our DFT code. Each adsorbed fragment and each step was calculated alone on a slab about 11 to 14 Å wide. Learned potentials proposed poses and paths, and rev-vdW-DF2 gave the structures and the adsorbates' harmonic vibrations. r²SCAN+rVV10, optB88-vdW and RPBE are single points on those. optB88-vdW is close kin to rev-vdW-DF2, so their agreement shows little. RPBE has no dispersion, and can leave a molecule unbound on those structures, which acts as a false barrier to its landing, so its kinetics means little for bulky precursors.", "network": "The steps were listed by rule: the loss of each ligand, the scissions of small fragments, chosen transfers of H and of ligands, and the ways to volatile products. A step outside that list may be faster. A metal complex or silane that any of our cycles doses is taken only in the pose in which it lands, even where a step makes it on the face. Some have a form that is lower by 0.2 to about 2 eV, so such a step can be far too slow. A larger ligand breaks down only by the one or two routes that a rough search with the learned potential PET-MAD found easiest, and takes H in one order. That choice matters: for one Ru precursor, adding other cycles' carbon fragments cut the growth 7 to 600 times, and the precursor's own deposition thousands of times.", "rates": "Harmonic transition-state theory, on the adsorbates' own modes less a saddle's lowest, with those under 50 cm⁻¹ raised to that, and ideal gases with their full entropy. There's no tunnelling, and equivalent paths count once. Diffusion and a molecule's landing in its adsorbed state are assumed to have no barrier. An atom joins or leaves a solid, with no barrier, as a bare adatom. On a flat face a lone one usually lies well above the solid, so the last ligand may leave more easily at a real step or island. A metal atom can also do so with one of the face's O, as at a kink, and in a further run with one halogen. Either can give etching, which may or may not be real. Where DFT's layers of a compound film's own elements, or of Al or Zn, gather into islands, atoms also pass straight between those and the solids, which can speed etching as well as growth, though a step's values are a lone adatom's. Other atoms first have to leave theirs.", "simulation": "Our own mean-field rate equations, with 15 sites a nm² and nothing fitted to measurements, ran from the clean face for up to 100 cycles. Residues can go on building up for thousands, so even a growth that isn't marked as still changing may later fall, or stop. By-products never return, one with a metal, Si or B but no C or H leaves no faster than its vapour pressure in that functional allows (where it isn't also a reactant, and the calculated solids and 100 Pa of O2 can make it up; RPBE's is often many powers of ten above the others', and can give false etching), and the face keeps its structure. In a cycle, residues stay on top and block the face, and a solid that their chemical potentials favour is only noted. The precursor was also run by itself, on the steps that all its cycles on this face share, and once more with its metal's carbides, nitrides, oxides and phosphides free to grow and one atomic layer of the film within reach. Any carbon of its own can also become graphite, with no barrier, in a third such run, and in no other. In those three its own O, and its N except on a nitride, are crowded as its other fragments are. No other solid has a surface of its own, so the model can miss the growth of an oxide that ends a real window. The cycles ended sooner only where they repeated exactly, or were very slow to integrate. Any others are marked as still changing if their deposit varied by over 5% plus 0.005 atoms a nm² in the last 30, unless they swing. A swing's mean can depend on the time steps. The metal and each calculated compound of the film's two elements can grow, with no barrier to nucleation or to mixing, though a bare metal atom reaches a compound only through its pure solid, and one atomic layer of the earlier film can react in each cycle, or in the whole of a reactant's run by itself. Many windows rest on that depth. Si or B that nothing takes up stays adsorbed, so its dose limits itself by assumption. Bare foreign adatoms that are under 1e-20 a site name no solid, unless the face also holds islands of them, or bare carbon chains.", "crowding": "A fragment's binding weakens as in DFT's layers of it, or of one with the same two or more atoms other than H, and steeply beyond the densest, which a small cell can make too sharp for a large ligand. Any other, and NH3, is raised by the layer's spreading pressure times its van der Waals footprint, and if it's volatile by at most its binding. Any attraction in DFT's layers is left out, unless single atoms gather into islands. A gas with a calculated vapour pressure counts as volatile above 1e-4 Pa, a sharp switch that can itself start or stop the growth. Only this cycle's own layers lend their curves, so another cycle on this face may crowd the same fragment differently. A molecule that may lie on top of the layer takes almost no room, so one that evaporates slowly can pile up past a layer. A metal complex's saddle is raised as its reactants are, and any other by the mean of its two sides. There are no hydrogen bonds between unlike species, so NH3 and H2O are hindered too much. In 5678 of our rev-vdW-DF2 calculations of a fragment or a saddle in a layer of another, made after this rule was chosen, the mean rise was 0.52 eV, and 0.80 eV by this rule, whose mean error was 0.50 eV (77% of the rises' mean size). 40% of those layers were of O, CO, Cl or F, and 75% on pure metals. A full layer can jam, since a step's products need their whole size in it, which can give a false lack of growth. Growth can be very sensitive to those sizes: making one residue 7% smaller cut one cycle's a hundredfold, and giving fragments that differ only in H their own sizes, in place of one, moved some onsets by over 200 K, in several functionals alike. The model also assumes that H crowds only H, that bare metal atoms crowd only each other, that a co-reactant's own O, N, halogen, Si, B, Al or Zn species crowd only each other (but for O beside a halide or oxide precursor), and that all the rest crowd each other. In DFT's layers those groups do crowd each other. The assumption stands in for a real layer's defects and for reactions on top of it, so the groups' amounts can add up to more than a real face holds. One further run has a single group. Where a layer was calculated in two cells, and its lone fragment binds more strongly in the wider one than in the narrower, that gain is left out, as is any smaller repulsion."}, "checks_against_measurements": ["This model missed our pass mark against published processes (70% of each outcome right, and temperatures within 50 K, better than guessing their median and 75% in order). So did an earlier version, whose cases guided its changes. It ran at its own doses, on flat faces, and is fitted to no case, but wasn't built blind to any. Growth counted, self-limited or not, at any temperature that the paper tried, unless one foreign solid stayed favoured. The figures are rev-vdW-DF2's. Its new cases are too few for a pass. Of 6 processes that grew the metal, it grew it in 3, but all of those are just old cases with one more dose. In 6 that grew an oxide or a nitride, it grew no metal, but nothing else either. For 7 precursors, its temperatures of decomposition were a mean 219 K from the published ones (42% of the absolute temperature; +162 K with its sign), or 120 K (23%; +40 K) if their carbon can become graphite, against 85 K for guessing their median. Many of the published ones are only upper bounds, and one is disputed. On the old cases, which are no test of the changes, it grew the metal in 19 of the 24 that did (RPBE in 4, and rev-vdW-DF2 in 2 if every adsorbate crowds every other), and wrongly in 3 of the 11 that didn't. It was off by 78 K (16%; +58 K) in 18 lowest reported temperatures of growth, against 47 K for guessing, and by 267 K (50%; +255 K) in 8 of decomposition, or 126 K (24%; +37 K) with graphite, against 86 K. Temperatures outside 50 to 650 °C count as those ends, and without graphite 9 of the 15 precursors didn't decompose below 650 °C. Most of the processes that grew the metal burn the ligands of Ru, Rh or Ir, and none confirms the model's growth from a chloride, or of a silicide or an aluminide.", "The model also missed our pass mark on published processes for Co, Cu, Ni, Pt, W and four nitrides, with no silicide or aluminide among them. They were listed beforehand, but the model was then changed after runs on closely related cycles, and a few weren't calculated. In rev-vdW-DF2 it grew the metal in 13 of 15 that did (7 if every adsorbate crowds every other, and 4 in RPBE), though two of those were only a Cu precursor's own decomposition. The count stayed at 13 until more of nitrogen's steps were added, which made it 14, but that came after these results had been seen, so the gain is no test. It grew the metal in just 2 of 12 more that had been set aside as poorer tests. It grew a conducting nitride in 2 of 10 that did, and only from 450 °C. Of 28 that gave an oxide, another nitride or nothing, it wrongly grew the conductor in 11 (4 with that crowding), and nothing in 14. With O₂ or O₃ as the only co-reactant, all 12 processes of Co, Cu, Ni and W really gave oxides, but it gave the metal in 7. It was off by a mean 122 K (23% of the absolute temperature; +89 K with its sign) in 11 lowest reported temperatures of growth, most of all on the nitrides, against 79 K for guessing their median. In 11 temperatures of decomposition, many only bounds and none on Cu or Ni, it was off by 264 K (51%; +264 K), or 135 K (26%; +84 K) with graphite, against 66 K. Those figures count as 650 °C the 2 that didn't grow below that, and the 7 that didn't decompose (1 with graphite).", "Against the tabulated enthalpies of 26 whole reactions of 12 precursors (halides, carbonyls and RuO₄), for each molecule of precursor, the mean absolute error was 1.57 eV (47% of the mean size) in rev-vdW-DF2, 1.59 (47%) in r²SCAN+rVV10, 1.94 (57%) in optB88-vdW and 1.76 (52%) in RPBE. Every one was too far uphill in every method, so the methods' spread doesn't show this error. VASP repeated three of them in all but RPBE, and was a further 0.05 to 0.36 eV uphill (2% to 13% of the error). In rev-vdW-DF2, 93 differences between them of over 0.3 eV (5.1 on average) were 15% off, and 95% had the right sign. So rev-vdW-DF2 missed our pass mark (0.5 eV and 15%). For 3 that burn two precursors' ligands, the mean absolute error was 5.53 eV (8.9% of the mean size) in rev-vdW-DF2, 4.46 (7.1%) in r²SCAN+rVV10, 5.67 (9.1%) in optB88-vdW and 4.88 (7.8%) in RPBE. So rev-vdW-DF2 missed our pass mark (the same).", "Against 15 barriers of small molecules on Ru, Rh, Ir and NiAl, derived from measurements (three are those of functionals that match molecular beams, one of them RPBE), the mean absolute error was 0.41 eV (46% of the mean size) in rev-vdW-DF2, 0.50 (55%) in r²SCAN+rVV10, 0.35 (39%) in optB88-vdW and 0.16 (18%) in RPBE. On average rev-vdW-DF2 put the 7 from the gas 0.56 eV (77%) too low, the 5 splittings on the surface 0.29 eV (31%) too low and the 3 recombinations 0.28 eV (22%) too high. In rev-vdW-DF2, 29 differences between them of over 0.2 eV (0.87 on average) were 58% off, and 86% had the right sign. So rev-vdW-DF2 missed our pass mark (0.2 eV and 25%, with differences under 50% off and 85% right in sign). RPBE met it. Trends between faces are barely tested. No measured case had a halogen, a precursor or a large ligand, or was on Mo or a silicide.", "Against 9 binding energies of H, O and small molecules on Ru, Rh and Ir, derived from measurements, the mean absolute error was 0.33 eV (29% of the mean size) in rev-vdW-DF2, 0.49 (43%) in r²SCAN+rVV10, 0.33 (29%) in optB88-vdW and 0.29 (25%) in RPBE. In rev-vdW-DF2, all of them were too strong. RPBE's error is mostly that of NH₃ and two alkanes, which it binds too weakly or not at all. In rev-vdW-DF2, 7 differences between them of over 0.2 eV (0.61 on average) were 25% off, and 100% had the right sign. So rev-vdW-DF2 missed our pass mark (0.2 eV and 25%, with differences under 50% off and 85% right in sign). Trends between faces are barely tested. No measured case had a halogen, a precursor or a large ligand, or was on Mo or a compound."], "this_network": {"fragments": 83, "steps": {"with a saddle": 109, "with no saddle on their lowest proposed path": 3, "with an estimated top": 3, "dropped, since a fragment of theirs falls apart by itself": 2, "left out for want of a value": 3}, "layers": 14, "left_out": ["TiCpCl3* + H* → TiCpCl2* + HCl*", "SiCl2SiCl3* → SiCl3* + SiCl2*", "SiCl* + H* → HCl* + Si*"]}, "how_steps_are_given": "Each functional's list is the reaction energy and the barrier (electronic, in eV), and log10 of the rate constant per second at 200, 300 and 400 °C. All are for the bare face, and count from reactants that lie apart, so crowding changes them. A rate is the constant times each reactant's coverage, and a landing's is for one site at its dose's pressure. The bonds and the prefactor are rev-vdW-DF2's, and the prefactor goes with the electronic barrier at 300 °C. The lists of fastest steps rank only scissions, chosen transfers and desorption, and not additions or most other reverse steps, which may be faster.", "cycle": {"simulation": "rev-vdW-DF2's at 400 °C", "outcome": "self-limited growth, off the film's composition, with solid TiC favoured", "its last cycle's balance for each Ti atom, to two figures, without traces but with side reactions, which an endless supply of gas can make huge": "4.1 TiCpCl3(g) + 28 H2(g) → 0.99 Ti(s) + 3 TiCl4(g) + 0.12 TiCl3(g) + 0.52 C2H4(g) + 0.57 C2H2(g) + 18 CH4(g)", "route": "One closed route along that cycle's net flows, for one unit of Ti. Others run beside it, so its net reaction needn't be the balance. On balance this route takes up no Si2Cl6.", "net": {"reaction": "4 TiCpCl3(g) + 30 H2(g) → Ti(s) + 3 TiCl4(g) + 20 CH4(g)", "electronic energy, and free energy at 200, 300 and 400 °C with each gas at 1 bar, in eV": {"rev-vdW-DF2": [-18.97, -9.32, -8.24, -7.05], "r²SCAN+rVV10": [-21.41, -11.76, -10.68, -9.49], "optB88-vdW": [-18.78, -9.14, -8.05, -6.86], "RPBE": [-22.38, -12.73, -11.65, -10.46]}, "agreement": "The functionals agree on the sign at 300 °C, where they differ by up to 3.60 eV, or 37% of its mean size.", "by_other_methods": {"about": "Enthalpy at 298 K, partly from measurement. The gases and the solid's free atoms are in each method, in Gaussians, with rev-vdW-DF2's vibrations. The atoms condense by their elements' measured enthalpies of sublimation (CRC Handbook, 2000), and a compound forms from its elements in rev-vdW-DF2. It has no spin–orbit coupling, whose lowering of a heavy atom would put deposition further downhill. No rate or simulation uses it. Against the tabulated enthalpies of 12 reductions of gaseous halides and oxides by H₂, the mean absolute error was 0.46 eV (20% of the mean size) in ωB97M-V, 0.55 (23%) in ωB97M(2) and 0.35 (15%) in CCSD(T). So ωB97M-V missed our pass mark (0.5 eV and 15%). On the 26 reactions by which the slabs' methods were checked, the mean absolute error was 0.72 eV (21% of the mean size) in ωB97M-V, 0.85 (25%) in ωB97M(2) and 0.32 (9.4%) in CCSD(T). On the 3 that burn ligands, the mean absolute error was 1.68 eV (2.7% of the mean size) in ωB97M-V, 1.68 (2.7%) in ωB97M(2) and 0.32 (2.1%) in CCSD(T) (on the 1 that gave a value). No scored case had Rh or Ir.", "enthalpy_at_25_°C_eV": {"CCSD(T)": -15.6, "ωB97M-V": -17.22, "ωB97M(2)": -16.41}}}, "doses": [{"dose": "TiCpCl3", "sum": "3 Ti(s) + 4 TiCpCl3(g) → 3 TiCl4(g) + 4 Ti(cyclo[CCHCHCHCH])* + 2 H2(g)", "steps": [{"step": "TiCpCl3(g) → TiCpCl3*", "times": "4", "rev-vdW-DF2": [-2.83, 0.0, 3.7, 3.7, 3.7], "r²SCAN+rVV10": [-2.91, 0.0, 3.7, 3.7, 3.7], "optB88-vdW": [-2.86, 0.0, 3.7, 3.7, 3.7], "RPBE": [-0.94, 0.0, 3.7, 3.7, 3.7]}, {"step": "TiCpCl3* → TiCpCl2* + Cl*", "times": "4", "rev-vdW-DF2": [-1.48, 0.01, 12.2, 12.2, 12.2], "r²SCAN+rVV10": [-1.58, 0.0, 12.3, 12.3, 12.3], "optB88-vdW": [-1.52, 0.03, 12.0, 12.0, 12.1], "RPBE": [-1.76, 0.01, 12.1, 12.1, 12.1], "bonds_at_the_saddle": "Ti–Cl 2.79 Å", "log10_prefactor": 12.2}, {"step": "TiCpCl2* → TiCpCl* + Cl*", "times": "4", "rev-vdW-DF2": [-0.24, 0.58, 6.6, 7.7, 8.5], "r²SCAN+rVV10": [-0.2, 0.6, 6.5, 7.6, 8.4], "optB88-vdW": [-0.22, 0.56, 6.9, 7.9, 8.6], "RPBE": [-0.25, 0.52, 7.3, 8.3, 9.0], "bonds_at_the_saddle": "Ti–Cl 3.76 Å", "log10_prefactor": 12.8}, {"step": "TiCpCl* → Ti(Cp)* + Cl*", "times": "4", "rev-vdW-DF2": [0.8, 1.14, 0.8, 3.0, 4.5], "r²SCAN+rVV10": [0.77, 1.14, 0.9, 3.0, 4.5], "optB88-vdW": [0.76, 1.1, 1.2, 3.3, 4.8], "RPBE": [0.64, 0.99, 2.4, 4.3, 5.6], "bonds_at_the_saddle": "Ti–Cl 2.95 Å", "log10_prefactor": 13.0}, {"step": "Ti(Cp)* → Ti(cyclo[CCHCHCHCH])* + H*", "times": "4", "rev-vdW-DF2": [0.33, 0.92, 4.3, 5.8, 6.8], "r²SCAN+rVV10": [0.51, 1.05, 2.9, 4.7, 5.9], "optB88-vdW": [0.41, 0.97, 3.8, 5.4, 6.5], "RPBE": [0.66, 1.04, 3.1, 4.8, 6.0], "bonds_at_the_saddle": "C–H 1.71 Å", "log10_prefactor": 13.9}, {"step": "2 H* → H2*", "times": "2", "rev-vdW-DF2": [0.09, 0.53, 7.7, 8.7, 9.4], "r²SCAN+rVV10": [0.08, 0.51, 8.0, 8.9, 9.5], "optB88-vdW": [0.07, 0.58, 7.2, 8.2, 9.0], "RPBE": [0.02, 0.5, 8.0, 8.9, 9.6], "bonds_at_the_saddle": "H–H 1.12 Å", "log10_prefactor": 13.3}, {"step": "H2* → H2(g)", "times": "2", "rev-vdW-DF2": [10.4, 10.9, 11.3], "r²SCAN+rVV10": [0.43, 0.43, 9.9, 10.5, 11.0], "optB88-vdW": [0.38, 0.38, 10.4, 11.0, 11.3], "RPBE": [0.17, 0.17, 12.7, 12.8, 12.9], "log10_prefactor": 14.3}, {"step": "Ti(s) → Ti*", "times": "3", "reaction_energy_eV": {"rev-vdW-DF2": 0.28, "r²SCAN+rVV10": 0.21, "optB88-vdW": 0.27, "RPBE": 0.27}}, {"step": "Ti* + Cl* → TiCl*", "times": "3", "rev-vdW-DF2": [-0.63, 0.19, 10.1, 10.5, 10.7], "r²SCAN+rVV10": [-0.68, 0.2, 10.1, 10.4, 10.7], "optB88-vdW": [-0.6, 0.21, 10.0, 10.3, 10.6], "RPBE": [-0.62, 0.24, 9.6, 10.0, 10.3], "bonds_at_the_saddle": "Ti–Cl 5.00 Å", "log10_prefactor": 12.2}, {"step": "TiCl* + Cl* → TiCl2*", "times": "3", "rev-vdW-DF2": [-0.85, 0.3, 9.0, 9.6, 10.0], "r²SCAN+rVV10": [-0.92, 0.35, 8.5, 9.2, 9.6], "optB88-vdW": [-0.84, 0.33, 8.7, 9.3, 9.8], "RPBE": [-0.79, 0.4, 8.0, 8.7, 9.2], "bonds_at_the_saddle": "Ti–Cl 3.40 Å", "log10_prefactor": 12.2}, {"step": "TiCl2* + Cl* → TiCl3*", "times": "3", "rev-vdW-DF2": [0.17, 0.89, 2.9, 4.5, 5.7], "r²SCAN+rVV10": [0.11, 0.93, 2.4, 4.1, 5.4], "optB88-vdW": [0.17, 0.94, 2.3, 4.0, 5.3], "RPBE": [0.16, 1.04, 1.3, 3.2, 4.6], "bonds_at_the_saddle": "Ti–Cl 3.29 Å", "log10_prefactor": 12.3}, {"step": "TiCl3* + Cl* → TiCl4*, with no saddle by assumption", "times": "3", "note": "Many starts of TiCl4* fell apart as they relaxed on the learned potential PET-MAD, so the simulation lets it split and rejoin with no saddle, beside any path that has one. DFT didn't test that.", "reaction_energy_eV": {"rev-vdW-DF2": 1.0, "r²SCAN+rVV10": 1.05, "optB88-vdW": 1.11, "RPBE": 1.45}}, {"step": "TiCl4* → TiCl4(g)", "times": "3", "rev-vdW-DF2": [3.29, 3.29, -16.9, -11.0, -6.9], "r²SCAN+rVV10": [3.49, 3.49, -19.1, -12.8, -8.4], "optB88-vdW": [3.26, 3.26, -16.6, -10.7, -6.6], "RPBE": [1.53, 1.53, 1.8, 4.4, 6.3], "log10_prefactor": 17.9}]}, {"dose": "Si2Cl6", "sum": "4 Ti(cyclo[CCHCHCHCH])* → 4 Ti(s) + 8 H2(g) + 10 C2*", "steps": [{"step": "Ti(cyclo[CCHCHCHCH])* → Ti* + cyclo[CCHCHCHCH]*", "times": "4", "note": "Its top is the highest of several saddles.", "rev-vdW-DF2": [0.44, 1.86, -6.2, -2.8, -0.4], "r²SCAN+rVV10": [0.49, 1.84, -6.0, -2.6, -0.2], "optB88-vdW": [0.42, 1.77, -5.2, -2.0, 0.3], "RPBE": [0.55, 1.83, -5.9, -2.5, -0.1], "bonds_at_the_saddle": "Ti–C 3.77 Å", "log10_prefactor": 13.6}, {"step": "cyclo[CCHCHCHCH]* → cyclo[CCCHCHCH]* + H*", "times": "4", "rev-vdW-DF2": [0.05, 0.95, 4.8, 6.3, 7.3], "r²SCAN+rVV10": [0.01, 0.94, 4.9, 6.4, 7.4], "optB88-vdW": [0.09, 1.03, 3.9, 5.5, 6.7], "RPBE": [0.23, 1.13, 2.9, 4.7, 6.0], "bonds_at_the_saddle": "C–H 1.44 Å", "log10_prefactor": 14.6}, {"step": "cyclo[CCCHCHCH]* → CCHCHCHC*", "times": "4", "rev-vdW-DF2": [0.48, 1.59, -2.8, 0.1, 2.1], "r²SCAN+rVV10": [0.45, 1.65, -3.4, -0.4, 1.7], "optB88-vdW": [0.42, 1.56, -2.5, 0.3, 2.3], "RPBE": [0.53, 1.6, -2.9, 0.0, 2.0], "bonds_at_the_saddle": "C–C 2.03 Å", "log10_prefactor": 14.1}, {"step": "CCHCHCHC* → CHCHCHC* + C*", "times": "4", "rev-vdW-DF2": [0.32, 1.74, -4.6, -1.5, 0.7], "r²SCAN+rVV10": [0.25, 1.85, -5.8, -2.4, -0.1], "optB88-vdW": [0.25, 1.71, -4.2, -1.2, 1.0], "RPBE": [0.42, 1.89, -6.2, -2.8, -0.4], "bonds_at_the_saddle": "C–C 2.35 Å", "log10_prefactor": 13.8}, {"step": "CHCHCHC* → CCHCHC* + H*", "times": "4", "rev-vdW-DF2": [0.52, 1.0, 3.7, 5.4, 6.6], "r²SCAN+rVV10": [0.62, 1.13, 2.3, 4.2, 5.5], "optB88-vdW": [0.52, 1.06, 3.1, 4.9, 6.1], "RPBE": [0.6, 1.09, 2.7, 4.5, 5.8], "bonds_at_the_saddle": "C–H 1.61 Å", "log10_prefactor": 14.2}, {"step": "CCHCHC* → CHCHC* + C*", "times": "4", "rev-vdW-DF2": [0.52, 1.6, -3.3, -0.4, 1.6], "r²SCAN+rVV10": [1.67, -4.0, -1.0, 1.1], "optB88-vdW": [1.52, -2.5, 0.2, 2.2], "RPBE": [0.56, 1.71, -4.5, -1.4, 0.8], "bonds_at_the_saddle": "C–C 2.43 Å", "log10_prefactor": 13.6}, {"step": "CHCHC* → CCHC* + H*", "times": "4", "rev-vdW-DF2": [0.26, 0.92, 4.6, 6.1, 7.2], "r²SCAN+rVV10": [0.33, 1.04, 3.4, 5.1, 6.3], "optB88-vdW": [0.27, 0.98, 4.0, 5.6, 6.7], "RPBE": [0.34, 1.03, 3.5, 5.2, 6.4], "bonds_at_the_saddle": "C–H 1.66 Å", "log10_prefactor": 14.2}, {"step": "CCHC* → CHC* + C*", "times": "4", "rev-vdW-DF2": [0.67, 1.49, -1.9, 0.9, 2.8], "r²SCAN+rVV10": [0.6, 1.52, -2.1, 0.6, 2.6], "optB88-vdW": [0.59, 1.47, -1.6, 1.1, 2.9], "RPBE": [0.82, 1.59, -2.9, 0.0, 2.1], "bonds_at_the_saddle": "C–C 2.12 Å", "log10_prefactor": 14.0}, {"step": "CHC* → C2* + H*", "times": "4", "rev-vdW-DF2": [0.15, 0.93, 4.2, 5.8, 6.9], "r²SCAN+rVV10": [0.16, 0.99, 3.6, 5.3, 6.5], "optB88-vdW": [0.17, 0.98, 3.7, 5.3, 6.5], "RPBE": [0.21, 1.0, 3.5, 5.2, 6.4], "bonds_at_the_saddle": "C–H 1.62 Å", "log10_prefactor": 14.0}, {"step": "2 C* → C2*", "times": "6", "rev-vdW-DF2": [-0.7, 0.98, 2.5, 4.3, 5.5], "r²SCAN+rVV10": [-0.61, 1.2, 0.1, 2.3, 3.9], "optB88-vdW": [-0.44, 1.04, 1.8, 3.7, 5.0], "RPBE": [-0.84, 0.9, 3.3, 5.0, 6.1], "bonds_at_the_saddle": "C–C 2.20 Å", "log10_prefactor": 12.9}, {"step": "2 H* → H2*", "times": "8", "values": "as above"}, {"step": "H2* → H2(g)", "times": "8", "values": "as above"}, {"step": "Ti* → Ti(s)", "times": "4", "reaction_energy_eV": {"rev-vdW-DF2": -0.28, "r²SCAN+rVV10": -0.21, "optB88-vdW": -0.27, "RPBE": -0.27}}]}, {"dose": "H2", "sum": "40 H2(g) + 10 C2* → 20 CH4(g)", "steps": [{"step": "H2(g) → H2*", "times": "40", "rev-vdW-DF2": [0.0, 5.8, 5.7, 5.7], "r²SCAN+rVV10": [-0.43, 0.0, 5.8, 5.7, 5.7], "optB88-vdW": [-0.38, 0.0, 5.8, 5.7, 5.7], "RPBE": [-0.17, 0.0, 5.8, 5.7, 5.7]}, {"step": "H2* → 2 H*", "times": "40", "rev-vdW-DF2": [-0.09, 0.43, 8.0, 8.7, 9.1], "r²SCAN+rVV10": [-0.08, 0.42, 8.2, 8.8, 9.2], "optB88-vdW": [-0.07, 0.51, 7.2, 8.0, 8.5], "RPBE": [-0.02, 0.48, 7.6, 8.3, 8.8], "bonds_at_the_saddle": "H–H 1.12 Å", "log10_prefactor": 12.5}, {"step": "C2* + H* → CHC*", "times": "10", "rev-vdW-DF2": [-0.15, 0.78, 5.1, 6.6, 7.6], "r²SCAN+rVV10": [-0.16, 0.83, 4.6, 6.1, 7.2], "optB88-vdW": [-0.17, 0.81, 4.7, 6.2, 7.3], "RPBE": [-0.21, 0.79, 5.0, 6.5, 7.5], "bonds_at_the_saddle": "C–H 1.62 Å", "log10_prefactor": 13.4}, {"step": "CHC* + H* → CH2C*", "times": "10", "rev-vdW-DF2": [-0.49, 0.59, 6.8, 7.9, 8.7], "r²SCAN+rVV10": [-0.53, 0.59, 6.7, 7.9, 8.7], "optB88-vdW": [-0.55, 0.59, 6.8, 7.9, 8.7], "RPBE": [-0.68, 0.53, 7.4, 8.5, 9.2], "bonds_at_the_saddle": "C–H 1.72 Å", "log10_prefactor": 13.1}, {"step": "CH2C* + H* → CH2CH*", "times": "10", "rev-vdW-DF2": [-0.22, 0.53, 8.0, 8.9, 9.6], "r²SCAN+rVV10": [-0.28, 0.55, 7.8, 8.8, 9.5], "optB88-vdW": [-0.22, 0.58, 7.5, 8.5, 9.3], "RPBE": [-0.25, 0.54, 7.9, 8.9, 9.5], "bonds_at_the_saddle": "C–H 1.68 Å", "log10_prefactor": 13.6}, {"step": "CH2CH* → C2H2* + H*", "times": "10", "rev-vdW-DF2": [0.13, 0.69, 6.6, 7.7, 8.5], "r²SCAN+rVV10": [0.15, 0.69, 6.6, 7.7, 8.5], "optB88-vdW": [0.13, 0.73, 6.2, 7.3, 8.2], "RPBE": [0.15, 0.8, 5.4, 6.7, 7.6], "bonds_at_the_saddle": "C–H 1.49 Å", "log10_prefactor": 13.8}, {"step": "C2H2* → 2 CH*", "times": "10", "rev-vdW-DF2": [-0.04, 1.14, 2.0, 4.0, 5.4], "r²SCAN+rVV10": [-0.25, 1.14, 2.0, 4.0, 5.4], "optB88-vdW": [-0.15, 1.13, 2.1, 4.0, 5.4], "RPBE": [0.13, 1.25, 0.9, 3.1, 4.6], "bonds_at_the_saddle": "C–C 2.20 Å", "log10_prefactor": 14.0}, {"step": "CH* + H* → CH2*", "times": "20", "rev-vdW-DF2": [-0.16, 0.63, 6.7, 7.8, 8.7], "r²SCAN+rVV10": [-0.13, 0.75, 5.5, 6.8, 7.8], "optB88-vdW": [-0.1, 0.73, 5.7, 7.0, 8.0], "RPBE": [-0.25, 0.57, 7.4, 8.4, 9.2], "bonds_at_the_saddle": "C–H 1.66 Å", "log10_prefactor": 13.4}, {"step": "CH2* + H* → CH3*", "times": "20", "rev-vdW-DF2": [-0.02, 0.78, 4.4, 5.9, 6.9], "r²SCAN+rVV10": [-0.04, 0.8, 4.1, 5.7, 6.7], "optB88-vdW": [-0.06, 0.77, 4.5, 5.9, 7.0], "RPBE": [-0.19, 0.7, 5.2, 6.6, 7.5], "bonds_at_the_saddle": "C–H 1.67 Å", "log10_prefactor": 12.7}, {"step": "CH3* + H* → CH4*", "times": "20", "rev-vdW-DF2": [-0.33, 0.63, 7.4, 8.5, 9.3], "r²SCAN+rVV10": [-0.35, 0.66, 7.1, 8.3, 9.1], "optB88-vdW": [-0.35, 0.63, 7.4, 8.5, 9.4], "RPBE": [-0.51, 0.54, 8.4, 9.3, 10.0], "bonds_at_the_saddle": "C–H 1.75 Å", "log10_prefactor": 14.1}, {"step": "CH4* → CH4(g)", "times": "20", "rev-vdW-DF2": [0.44, 0.44, 9.9, 10.6, 11.0], "r²SCAN+rVV10": [0.51, 0.51, 9.2, 10.0, 10.5], "optB88-vdW": [0.46, 0.46, 9.8, 10.4, 10.9], "RPBE": [0.04, 0.04, 13.0, 13.1, 13.1], "log10_prefactor": 14.5}]}]}, "competing_reactions": {"fastest_steps_of_each_reactant_and_ligand": {"TiCpCl3*": [{"step": "TiCpCl3* → TiCpCl2* + Cl*", "values": "as above"}, {"step": "TiCpCl3* + Si* → TiCpCl2* + SiCl*", "rev-vdW-DF2": [-0.46, 0.63, 5.4, 6.6, 7.4], "r²SCAN+rVV10": [-0.61, 0.69, 4.7, 6.0, 6.9], "optB88-vdW": [-0.46, 0.65, 5.2, 6.4, 7.3], "RPBE": [-0.84, 0.57, 6.0, 7.1, 7.8], "bonds_at_the_saddle": "Ti–Cl 3.85 Å, Cl–Si 2.70 Å", "log10_prefactor": 12.1}, {"step": "TiCpCl3* → TiCl3* + (Cp)*", "note": "Its top is the highest of several saddles.", "rev-vdW-DF2": [-1.58, 1.11, 1.9, 3.9, 5.3], "r²SCAN+rVV10": [-1.63, 1.2, 0.9, 3.1, 4.6], "optB88-vdW": [-1.57, 1.12, 1.8, 3.7, 5.1], "RPBE": [-1.74, 1.23, 0.6, 2.8, 4.4], "bonds_at_the_saddle": "Ti–C 3.60 Å", "log10_prefactor": 13.6}, {"step": "TiCpCl3* → TiCpCl3(g)", "rev-vdW-DF2": [2.83, 2.83, -11.2, -6.2, -2.6], "r²SCAN+rVV10": [2.91, 2.91, -12.2, -6.9, -3.3], "optB88-vdW": [2.86, 2.86, -11.6, -6.5, -2.9], "RPBE": [0.94, 0.94, 8.9, 10.4, 11.5], "log10_prefactor": 18.7}], "Si2Cl6*": [{"step": "Si2Cl6* → SiCl2SiCl3* + Cl*", "rev-vdW-DF2": [-2.63, 0.12, 11.2, 11.4, 11.6], "r²SCAN+rVV10": [-2.55, 0.19, 10.5, 10.8, 11.0], "optB88-vdW": [-2.6, 0.12, 11.2, 11.4, 11.6], "RPBE": [-2.32, 0.27, 9.6, 10.1, 10.5], "bonds_at_the_saddle": "Si–Cl 2.07 Å", "log10_prefactor": 12.5}, {"step": "Si2Cl6* → 2 SiCl3*", "note": "Its top isn't a converged saddle, but is held where a learned potential's was.", "rev-vdW-DF2": [-3.04, 8.8, 9.5, 10.0], "r²SCAN+rVV10": [-2.84, 0.52, 7.4, 8.3, 9.0], "optB88-vdW": [-2.87, 0.44, 8.2, 9.0, 9.6], "RPBE": [-2.45, 0.77, 4.7, 6.1, 7.1], "log10_prefactor": 12.9}, {"step": "Si2Cl6* → Si2Cl6(g)", "rev-vdW-DF2": [1.16, 1.16, 5.4, 7.4, 8.7], "r²SCAN+rVV10": [1.21, 1.21, 4.9, 6.9, 8.3], "optB88-vdW": [1.3, 1.3, 4.0, 6.2, 7.7], "RPBE": [-0.22, 0.0, 13.0, 13.1, 13.1], "log10_prefactor": 17.6}], "H2*": [{"step": "H2* → H2(g)", "values": "as above"}, {"step": "H2* → 2 H*", "values": "as above"}, {"step": "H2* + Cl* → Cl* + 2 H*", "note": "No minimum was found for HCl*, whose pieces stand for it.", "rev-vdW-DF2": [-0.09, 1.54, -4.0, -1.3, 0.6], "r²SCAN+rVV10": [-0.08, 1.61, -4.7, -1.9, 0.0], "optB88-vdW": [-0.07, 1.62, -4.9, -2.0, -0.1], "RPBE": [-0.02, 1.58, -4.4, -1.7, 0.3], "bonds_at_the_saddle": "H–H 1.48 Å, H–Cl 1.40 Å", "log10_prefactor": 12.2}], "(Cp)*": [{"step": "(Cp)* → cyclo[CCHCHCHCH]* + H*", "rev-vdW-DF2": [0.13, 1.44, -1.1, 1.3, 2.9], "r²SCAN+rVV10": [0.13, 1.53, -2.1, 0.5, 2.3], "optB88-vdW": [0.15, 1.53, -2.1, 0.5, 2.3], "RPBE": [0.32, 1.64, -3.3, -0.5, 1.4], "bonds_at_the_saddle": "C–H 1.67 Å", "log10_prefactor": 13.9}]}, "the_precursor_alone": {"about": "One dose and purge of the precursor on the clean face at 400 °C, in rev-vdW-DF2's simulation.", "gases_given_off_less_taken_up_per_nm2": {"TiCpCl3(g)": -2.9, "H2(g)": 2.1, "TiCl4(g)": 1.9, "HCl(g)": 0.03}, "left_on_each_nm2": {"Si*": 3.8, "cyclo[CCCHCHCH]*": 1.1, "TiCpCl*": 0.98, "C2*": 0.79, "cyclo[CH(Si)CHCHCHCH]*": 0.34, "CCHC*": 0.12}, "one_of_its_routes": "TiCpCl3(g) → 1/3 TiCpCl* + 2/3 TiCl4(g) + 2/3 cyclo[CCCHCHCH]* + 2/3 H2(g)", "steps": [{"step": "TiCpCl3(g) → TiCpCl3*", "values": "as above"}, {"step": "TiCpCl3* → TiCpCl2* + Cl*", "values": "as above"}, {"step": "TiCpCl2* → TiCpCl* + Cl*", "times": "1/3", "values": "as above"}, {"step": "TiCpCl2* → TiCl2* + (Cp)*", "times": "2/3", "note": "Its top is the highest of several saddles.", "rev-vdW-DF2": [-0.27, 1.24, 0.4, 2.6, 4.2], "r²SCAN+rVV10": [-0.16, 1.31, -0.4, 2.0, 3.7], "optB88-vdW": [-0.22, 1.23, 0.4, 2.7, 4.3], "RPBE": [-0.14, 1.33, -0.6, 1.8, 3.5], "bonds_at_the_saddle": "Ti–C 3.28 Å", "log10_prefactor": 13.5}, {"step": "(Cp)* → cyclo[CCHCHCHCH]* + H*", "times": "2/3", "values": "as above"}, {"step": "cyclo[CCHCHCHCH]* → cyclo[CCCHCHCH]* + H*", "times": "2/3", "values": "as above"}, {"step": "TiCl2* + Cl* → TiCl3*", "times": "2/3", "values": "as above"}, {"step": "TiCl3* + Cl* → TiCl4*, with no saddle by assumption", "times": "2/3", "values": "as above"}, {"step": "TiCl4* → TiCl4(g)", "times": "2/3", "values": "as above"}, {"step": "2 H* → H2*", "times": "2/3", "values": "as above"}, {"step": "H2* → H2(g)", "times": "2/3", "values": "as above"}]}, "by_thermodynamics": {"about": "Each reactant's most favourable overall reaction by itself or with the film, whatever its rate, among the calculated solids and this network's gases, by rev-vdW-DF2's free energy at 300 °C.", "TiCpCl3": {"reaction": "19/12 TiSi2(s) + TiCpCl3(g) → 19/6 SiC(s) + 11/6 TiC(s) + 3/4 TiCl4(g) + 5/2 H2(g)", "electronic energy, and free energy at 200, 300 and 400 °C with each gas at 1 bar, in eV": {"rev-vdW-DF2": [-2.31, -3.86, -4.05, -4.25], "r²SCAN+rVV10": [-2.66, -4.21, -4.41, -4.6], "optB88-vdW": [-2.83, -4.38, -4.57, -4.77], "RPBE": [-0.76, -2.31, -2.51, -2.7]}, "agreement": "The functionals agree on the sign at 300 °C, where they differ by up to 2.06 eV, or 53% of its mean size."}, "Si2Cl6": {"reaction": "3/2 TiSi2(s) + Si2Cl6(g) → 5 Si(s) + 3/2 TiCl4(g)", "electronic energy, and free energy at 200, 300 and 400 °C with each gas at 1 bar, in eV": {"rev-vdW-DF2": [-0.51, -0.89, -0.96, -1.03], "r²SCAN+rVV10": [-0.49, -0.87, -0.95, -1.02], "optB88-vdW": [-1.12, -1.5, -1.57, -1.64], "RPBE": [-0.65, -1.03, -1.1, -1.17]}, "agreement": "The functionals agree on the sign at 300 °C, where they differ by up to 0.62 eV, or 54% of its mean size."}, "H2": "none"}, "decomposition_in_the_gas": {"method": "Single points in Gaussian bases in our DFT code, on PBE0-D3(BJ) structures, for the single steps that a search with the learned potential OrbMol-v2 found likeliest. Saddles have transition-state theory's rates, and bonds that break without one a ceiling, from rejoining at every collision. The rates are for 10 Pa of the vapour in 100 Pa of N2, and are forward ones alone, so less is lost where the products rejoin. Surfaces, chains and routes of several steps aren't counted, and can be far faster. Against 5 measured rates of silanes' and aluminium alkyls' eliminations at high pressure, the rates were off by a mean factor of 18.1 in ωB97M-V, 19.8 in PBE0-D3(BJ) and 86.0 in r²SCAN-D4. As free-energy barriers, in ωB97M-V, 8 differences between them of over 0.2 eV (0.68 on average) were 29% off, and 100% had the right sign. So ωB97M-V missed our pass mark (tenfold, with differences under 50% off and 85% right in sign). No transition metal's rate was checked, nor the slowing at low pressure. These rates aren't in the simulation.", "TiCpCl3": {"fastest_at_400_°C": "TiCpCl3 → TiCl3 + Cp", "doubts": ["Some of these results are doubtful; see the notes after them."], "log10 of a ceiling on the calculated channels' forward rate per second at 200, 300 and 400 °C": {"ωB97M-V": [-12.3, -6.8, -3.0], "PBE0-D3(BJ)": [-13.6, -7.9, -3.9], "r²SCAN-D4": [-15.0, -9.1, -4.9], "ωB97M(2)": [-17.0, -10.7, -6.3], "CCSD(T)": [-16.8, -10.5, -6.1]}, "notes_on_the_results": {"doubts": ["ωB97M-V's energy of TiCpCl3 → TiCl3 + Cp is 40 kJ/mol below CCSD(T)'s 346 (both electronic), so the main value is unsure."]}}, "Si2Cl6": {"fastest_at_400_°C": "Si2Cl6 → SiCl4 + SiCl2", "log10 of the calculated channels' forward rate per second at 200, 300 and 400 °C": {"ωB97M-V": [-7.2, -3.5, -1.0], "PBE0-D3(BJ)": [-7.7, -3.9, -1.3], "r²SCAN-D4": [-7.7, -4.0, -1.3], "ωB97M(2)": [-8.3, -4.4, -1.7], "CCSD(T)": [-8.8, -4.8, -2.1]}}, "H2": {"fastest_at_400_°C": "H2 → 2 H", "log10 of a ceiling on the calculated channels' forward rate per second at 200, 300 and 400 °C": {"ωB97M-V": [-39.8, -31.6, -25.8], "PBE0-D3(BJ)": [-38.0, -30.1, -24.5], "r²SCAN-D4": [-39.4, -31.3, -25.6], "ωB97M(2)": [-39.8, -31.6, -25.8], "CCSD(T)": [-40.2, -31.9, -26.1]}}}}, "simulated_growth": {"about": "Simulated every 25 °C. Growth is the metal's atoms a nm² in the last cycle, and counts from 0.15. It's unlimited, as in chemical vapour deposition, if it's over 30 or if a dose of the precursor by itself still deposits over a quarter as much after 200 to 1,900 s of it, on the shared steps, which lack any traps or routes that this cycle's add. That deposit may then still be changing, by tenfold or more. What one reactant deposits otherwise is named at about that share, and etching is a net loss of the metal. Such rates assume an endless supply of gas. Self-limited growth needn't be saturated, since the cycle may clear the residues that stop a reactant by itself. A window is where growth is self-limited, the metal's share of the deposit is within 9 at.% of the film's, the precursor doesn't go on depositing with its residues, and no foreign solid is named. One is named only if it's favoured at the end of every dose (in unlimited growth, of the precursor's), among the elements and the incomplete set of compounds, nearly all binary, that were calculated. The face also has to hold over one atom a nm² of each of its foreign elements, even if only in whole ligands, so a solid may be favoured within a window too. Of several, the one that gains most for each of its atoms is named, though another may be more stable. Where the cycles swing, and no solid passes that test in all of them, one that passes it in over half of them is named. All four functionals put every checked deposition from a halide, a carbonyl or RuO4 too far uphill, by about half of its enthalpy's mean size, so a lack of growth, or etching, may be false even where they agree.", "doubt": "The precursor's carbon has no sink in the model's main runs, so any that stays shuts the face, and limits the growth by assumption. A lack of deposition by the precursor alone, or a window's upper end, is therefore no sign that it's stable. In the other limit, if its carbon can also become graphite with no barrier, which may be too easy, the precursor alone first goes on depositing at 425 °C in rev-vdW-DF2. Only bare C atoms and chains become graphite, so any other fragments can jam the face, and delay that by over 100 K. At 375 °C in optB88-vdW the cycles don't settle, but swing, and their mean is given. Such swings need the model's uniform layer, and may not be real.", "rev-vdW-DF2": {"outcomes": {"50 to 125 °C": "no growth of TiSi2", "150 to 225 °C": "no growth of TiSi2, with solid TiC favoured", "250 to 325 °C": "no growth of TiSi2, with solid SiC favoured", "350 to 375 °C": "no growth of TiSi2, with solid TiC favoured", "400 to 525 °C": "self-limited growth, off the film's composition, with solid TiC favoured", "550 °C": "etching, with solid TiC favoured", "575 °C": "etching, with solid TiC favoured; a dose converts or removes nearly all of the main solid within reach, so the amounts may depend on that assumed depth", "600 to 650 °C": "etching, with solid C favoured; a dose converts or removes nearly all of the main solid within reach, so the amounts may depend on that assumed depth"}, "°C": [100, 150, 200, 250, 300, 350, 400], "Ti in a cycle": [0, 0, 0, 0, 0, 0.045, 0.35], "Si in a cycle": [0, 0, 0.0078, 0, 0, 0.084, 0], "Ti from the precursor alone, with no sink for its carbon": [0, 0, 0, 0, 0, 0.0098, 0], "Ti from the precursor alone, if its residues can form solids, and its carbon graphite, with no barrier": [0, 0, 0, 0, 0, 0, 0.092], "still_changing_in_the_last_cycle": "225, 375 and 450 °C", "earlier_cycles_that_did_grow_where_the_last_doesn't,_if_ten_or_more": {"375 °C": 48}, "where_the_layer_swings_from_cycle_to_cycle_so_that_the_last_ones'_mean_is_given": "550 and 600 °C", "C left in broken ligands by its first dose": [0.033, 1.7, 3.6, 5.9, 6.2, 8.1, 9.8], "at_375_°C_where_the_cycles_give_no_growth": {"left_on_each_nm2": {"SiCl2SiCl3*": 2.2, "TiCpCl*": 1.0, "cyclo[CCCHCHCH]*": 0.85, "C2*": 0.64}, "most_limiting_step": "None was confirmed. Making (Cp)* → cyclo[CCHCHCHCH]* + H* ten times faster both ways raises the growth a few cycles later from -0.075 to 0.24, the most of 23 tried that pile up no residue, but that gain fades. Over the last 20 of 200 more cycles the mean growth is 0.088 with that haste, and 0.088 without. No other step was followed so long."}}, "r²SCAN+rVV10": {"outcomes": {"50 to 100 °C": "no growth of TiSi2", "125 to 375 °C": "no growth of TiSi2, with solid SiC favoured", "400 °C": "no growth of TiSi2, with solid TiC favoured", "425 to 450 °C": "self-limited growth, off the film's composition, with solid TiC favoured", "475 °C": "self-limited growth, off the film's composition", "500 to 525 °C": "no growth of TiSi2", "550 to 625 °C": "self-limited growth, off the film's composition", "650 °C": "self-limited growth, off the film's composition; a dose converts or removes nearly all of the main solid within reach, so the amounts may depend on that assumed depth"}, "°C": [100, 150, 200, 250, 300, 350, 400], "Ti in a cycle": [0, 0, 0, 0, 0, 0, 0.1], "Si in a cycle": [0.0065, 0, 0, 0.0058, 0.021, 0, 0.09], "Ti from the precursor alone, with no sink for its carbon": [0, 0, 0, 0, 0, 0, 0.017], "Ti from the precursor alone, if its residues can form solids, and its carbon graphite, with no barrier": [0, 0, 0, 0, 0, 0, 0.013], "still_changing_in_the_last_cycle": "50, 300 to 325, 375 to 425 and 625 to 650 °C", "C left in broken ligands by its first dose": [0, 0.014, 3.9, 3.8, 5.3, 4.9, 6.3], "at_400_°C_where_the_cycles_give_no_growth": {"left_on_each_nm2": {"SiCl2SiCl3*": 1.9, "Si*": 1.8, "cyclo[CCCHCHCH]*": 1.4, "TiCl3*": 0.45}, "most_limiting_step": "The face is still slowly filling with Cl, of which the doses remove less than they bring."}}, "optB88-vdW": {"outcomes": {"50 to 75 °C": "no growth of TiSi2", "100 to 325 °C": "no growth of TiSi2, with solid SiC favoured", "350 °C": "no growth of TiSi2, with solid TiC favoured", "375 to 500 °C": "self-limited growth, off the film's composition, with solid TiC favoured", "525 °C": "etching, with solid TiC favoured", "550 °C": "etching, with solid TiC favoured; a dose converts or removes nearly all of the main solid within reach, so the amounts may depend on that assumed depth", "575 to 650 °C": "etching, with solid C favoured; a dose converts or removes nearly all of the main solid within reach, so the amounts may depend on that assumed depth"}, "°C": [100, 150, 200, 250, 300, 350, 400], "Ti in a cycle": [0, 0, 0, 0, 0, 0.087, 0.37], "Si in a cycle": [0, 0, 0, 0.019, 0, 0.065, 0], "Ti from the precursor alone, with no sink for its carbon": [0, 0, 0, 0, 0, 0, 0.017], "Ti from the precursor alone, if its residues can form solids, and its carbon graphite, with no barrier": [0, 0, 0, 0, 0, 0, 0.085], "still_changing_in_the_last_cycle": "275 to 300, 350 and 475 to 550 °C", "where_the_layer_swings_from_cycle_to_cycle_so_that_the_last_ones'_mean_is_given": "375 and 575 °C", "C left in broken ligands by its first dose": [0.049, 2.3, 2.8, 6.7, 6.0, 7.6, 8.6], "at_350_°C_where_the_cycles_give_no_growth": {"left_on_each_nm2": {"SiCl2SiCl3*": 2.2, "cyclo[CCCHCHCH]*": 1.3, "TiCl2*": 0.5, "TiCpCl*": 0.31}, "most_limiting_step": "None was confirmed. Making (Cp)* → cyclo[CCHCHCHCH]* + H* ten times faster both ways raises the growth a few cycles later from 0.068 to 0.12, the most of 1 tried that pile up no residue, but that gain fades. Over the last 20 of 200 more cycles the mean growth is 0.036 with that haste, and 0.036 without. No other step was followed so long."}}, "RPBE": {"outcomes": {"50 to 175 °C": "no growth of TiSi2", "200 to 500 °C": "no growth of TiSi2, with solid TiC favoured", "525 to 650 °C": "no growth of TiSi2"}, "°C": [100, 150, 200, 250, 300, 350, 400], "Ti in a cycle": [0, 0, 0, 0, 0, 0.012, 0.039], "Si in a cycle": [0, 0, 0, 0, 0, 0, 0.0095], "Ti from the precursor alone, with no sink for its carbon": [0, 0, 0, 0, 0, 0, 0.027], "Ti from the precursor alone, if its residues can form solids, and its carbon graphite, with no barrier": [0, 0, 0, 0, 0, 0, 0.029], "still_changing_in_the_last_cycle": "375 to 425 and 550 to 575 °C", "C left in broken ligands by its first dose": [0, 0.3, 0.069, 0.21, 2.3, 4.5, 5.1], "at_400_°C_where_the_cycles_give_no_growth": {"left_on_each_nm2": {"cyclo[CCCHCHCH]*": 1.6, "Si*": 0.47, "TiCpCl*": 0.34}, "most_limiting_step": "None was confirmed. Making Cl* + H* → HCl(g) ten times faster both ways raises the growth a few cycles later from 0.037 to 0.078, the most of 28 tried that pile up no residue, but that gain fades. Over the last 20 of 200 more cycles the mean growth is 0.00048 with that haste, and 0.00011 without. No other step was followed so long."}}, "rev-vdW-DF2, if every adsorbate crowds every other": {"50 to 75 °C": "no growth of TiSi2", "100 to 150 °C": "no growth of TiSi2, with solid TiC favoured", "175 °C": "no growth of TiSi2, with solid SiC favoured", "200 to 250 °C": "no growth of TiSi2, with solid TiC favoured", "275 to 300 °C": "no growth of TiSi2, with solid C favoured", "325 to 475 °C": "no growth of TiSi2, with solid TiC favoured", "500 to 650 °C": "self-limited growth, off the film's composition, with solid TiC favoured"}, "rev-vdW-DF2, if a metal atom can join or leave the film with one halogen, as at a kink": {"50 to 125 °C": "no growth of TiSi2", "150 to 200 °C": "no growth of TiSi2, with solid TiC favoured", "225 to 325 °C": "no growth of TiSi2, with solid SiC favoured", "350 °C": "no growth of TiSi2, with solid TiC favoured", "375 to 450 °C": "self-limited growth, off the film's composition, with solid TiC favoured", "475 °C": "self-limited growth, with solid SiC favoured", "500 °C": "self-limited growth, off the film's composition, with solid TiC favoured", "525 °C": "no growth of TiSi2, with solid TiC favoured; a dose converts or removes nearly all of the main solid within reach, so the amounts may depend on that assumed depth", "550 °C": "etching, with solid TiC favoured; a dose converts or removes nearly all of the main solid within reach, so the amounts may depend on that assumed depth", "575 °C": "etching, with solid TiC favoured", "600 °C": "etching, with solid TiC favoured; a dose converts or removes nearly all of the main solid within reach, so the amounts may depend on that assumed depth", "625 to 650 °C": "etching, with solid C favoured; a dose converts or removes nearly all of the main solid within reach, so the amounts may depend on that assumed depth"}}, "one_simulated_cycle": {"about": "Cycle 100 of rev-vdW-DF2's simulation at 400 °C, on each nm². Only the largest amounts are given.", "doses": [{"dose": "TiCpCl3", "gases_given_off_less_taken_up": {"TiCpCl3(g)": -1.5, "TiCl4(g)": 1.0, "H2(g)": 0.69, "TiCl3(g)": 0.041}, "left_after_its_purge": {"SiCl2SiCl3*": 2.2, "Ti*": 2.1, "Ti(cyclo[CCHCHCHCH])*": 0.95, "TiCpCl*": 0.92, "C2*": 0.83, "cyclo[CCCHCHCH]*": 0.69}, "change_in_solids": {"Ti(s)": -1.0}}, {"dose": "Si2Cl6", "gases_given_off_less_taken_up": {"H2(g)": 1.7, "TiCpCl3(g)": 0.063}, "left_after_its_purge": {"C2*": 2.9, "SiCl2SiCl3*": 2.2, "Ti*": 2.1, "TiCpCl*": 0.61, "Ti(cyclo[CCHCHCHCH])*": 0.59, "cyclo[CCCHCHCH]*": 0.46}, "change_in_solids": {"Ti(s)": 0.55}}, {"dose": "H2", "gases_given_off_less_taken_up": {"H2(g)": -12, "CH4(g)": 6.4, "C2H2(g)": 0.2, "C2H4(g)": 0.18}, "left_after_its_purge": {"SiCl2SiCl3*": 2.2, "Ti*": 2.1, "cyclo[CCCHCHCH]*": 1.5, "TiCl2*": 0.45, "C2*": 0.12, "Ti(cyclo[CCHCHCHCH])*": 0.083}, "change_in_solids": {"Ti(s)": 0.8}}]}, "simulated_window_up_to_400_°C": {"rev-vdW-DF2": "none", "r²SCAN+rVV10": "none", "optB88-vdW": "none", "RPBE": "none", "agreement": "No functional has one.", "rev-vdW-DF2, if every adsorbate crowds every other": "none", "rev-vdW-DF2, if the steps whose tops weren't found have no barrier": "none", "rev-vdW-DF2, if a metal atom can join or leave the film with one halogen, as at a kink": "none", "self-limited growth, without the window's other conditions": {"rev-vdW-DF2": "400 °C", "r²SCAN+rVV10": "none", "optB88-vdW": "375 to 400 °C", "RPBE": "none"}}}